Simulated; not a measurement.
{"property": "adsorption energy beyond DFT", "adsorbate": "HF", "adsorbate_name": "hydrogen fluoride", "adsorbate_formula": "HF", "surface": "W(110), with half a layer of O in threefold hollows (2×1)", "series": ["Adsorption of the hydrides of C, N, O and F on W(110), with half a layer of O in threefold hollows (2×1), changing the element", "Adsorption of the hydrogen halides on W(110), with half a layer of O in threefold hollows (2×1), changing the halogen", "Adsorption of fluorinating gases on W(110), with half a layer of O in threefold hollows (2×1), changing the gas", "Adsorption of HF on metals with adsorbed O, changing the metal, with its usual cover of O"], "definition": "The energy of the slab with one adsorbate, less those of the relaxed clean slab and the free adsorbate, so that a negative one means binding. It has no zero-point, thermal or spin–orbit term.", "slab": "The slab was cut from the bulk crystal, with 4 atomic layers. The lowest 2 are held at the bulk's places. Its cell has 64 W and 8 O, and one adsorbate on one side, which is 0.88 per nm².", "structures": "A value beyond DFT is from single points on r²SCAN+rVV10's lattice and structures, and not at its own minimum. The structure with the adsorbate is the lowest found in which it stays whole, from poses that learned potentials proposed. Its F is bonded to 1 W of the surface. It donates 1 hydrogen bond.", "methods": {"RPA": "Exact exchange and the RPA's correlation on PBEsol's orbitals, with PAW, cutoffs of 570 eV for the orbitals and 200 eV for the response, and the DFT code's own corrections for that cutoff and for the mesh. It takes the whole slab, without spin, in a cell 22 Å high, with a shifted 2×2 mesh, and the free adsorbate in a box. The slab has Fermi–Dirac smearing of 0.1 eV.", "the functionals": "Plane-wave PAW DFT, with a dipole correction and Gaussian smearing of 0.2 eV, extrapolated to none. r²SCAN+rVV10 relaxed the slabs at a cutoff of 570 eV with a Γ-centred 3×3 mesh. rev-vdW-DF2, vdW-DF2 and RPBE each relaxed the lowest structure and its references again, with no search of its own (so a looser form may be lower in it) and with the slab scaled to its own lattice, at 510 eV (570 for vdW-DF2). The free adsorbate is in a box, at Γ with 0.01 eV of smearing. The DFT code's cutoffs are the middle of a smooth edge, and its single points have its search for lower electronic states. The slab's runs have no spin."}, "known_errors": {"beyond DFT": "This sort of face and adsorbate is unchecked against measurements. Against 16 measured energies of NH₃ and small organic molecules on Cu, Ag, Au and Pt, RPA erred by 0.12 eV (18%) on average, and missed our marks for changes between like cases; r²SCAN+rVV10 erred by 0.22 eV (31%) in the same cases. In tests of convergence alone, a finer mesh or a higher response cutoff moved the RPA by 0.01 eV (1%) on average.", "the functionals": "This sort of face wasn't checked against measurements. On others r²SCAN+rVV10 mostly bound small adsorbates too strongly, with mean errors of 23% for atoms, radicals and CO on bare metals, 31% for other molecules there and 41% on bare conducting compounds. Against the RPA on its own structures, on Cu, Ru, Mo and TiN, r²SCAN+rVV10 bound molecules more strongly by 0.42 eV on average (44%, in 38 cases), and atoms and radicals by 0.45 eV (12%, in 17). rev-vdW-DF2 did so by 21% and 13%. In 70 random cases, two searches that were at least as thorough as this one differed by over 0.05 eV in five (by up to 1.2 eV, or about 50%), and in a sixth only one of them found a minimum with the molecule whole. So a lower structure is missed in a few per cent or more. In 25 cases, 1.3 to 2 times the area moved the energy by 0.02 eV on average (1%), and 0.19 at most. On ten metallic faces two more held layers moved CO's and O's energies by 0.06 eV on average (2%), and by 0.13 at most."}, "adsorption_energy_eV": {"RPA": -0.18, "r²SCAN+rVV10": -0.43, "rev-vdW-DF2": -0.32, "vdW-DF2": -0.31, "RPBE": -0.14}, "agreement": "All the methods agree on the sign.", "structure": {"about": "In Å, from the slab's nearest atom, with z along the outward normal.", "cell_ang": [[10.951, 0.0, 0.0], [-3.65, 10.325, 0.0], [0.0, 0.0, 25.0]], "adsorbate": ["F -1.73 -1.09 1.20", "H -0.91 -0.57 1.14"], "nearest_atoms_of_the_slab": ["O 0.00 0.00 0.00", "W -1.57 -0.90 -1.19", "O 0.80 -2.63 -0.04", "W 1.32 -0.98 -1.19", "O -1.01 2.53 -0.05", "W -4.18 -0.99 -1.20", "W 0.41 1.61 -1.20", "O -4.66 -2.64 -0.05", "W -0.62 -3.47 -1.24", "W -2.44 1.70 -1.25", "W -3.25 -3.57 -1.19"]}, "run_times": ["the RPA on PBEsol's orbitals, in the DFT code, 3 runs (2 to 74 atoms): 12 to 249 s each on one H100."]}